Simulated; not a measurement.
{"formula": "Y6NiZn5", "space_group": "Cmmm", "property": "electric field gradients and quadrupole couplings", "method": {"name": "r²SCAN", "program": "our DFT code", "known_error": "In our tests on 74 crystals, 83 quadrupole couplings of various elements lay typically 10% from the measured ones, and within 25% four times in five, though small ones can be far off."}, "notes": ["The gradients are for atoms at rest. Vzz is the tensor's principal value of largest size. A coupling is the size of eQVzz/h, for the isotope's tabulated quadrupole moment Q (Stone, IAEA, INDC(NDS)-0833, 2021). A site's number counts its element's sites in the structure's order.", "The gradient at Ni is less sure than the known error says. In our repeats of gradients over 0.3 × 10²¹ V/m² that passed our other checks, our DFT code's and VASP's sizes differed by over a quarter at 17 of 48 sites of Ni and 12 of 44 of Ir, against 4% of all others."], "caution": "Some of these results are doubtful; see the notes after them.", "values": {"sites": {"Y1": {"Vzz_1e21_V_per_m2": -0.88, "asymmetry": 0.46}, "Y2": {"Vzz_1e21_V_per_m2": 0.5, "asymmetry": 0.85}, "Ni": {"Vzz_1e21_V_per_m2": -0.88, "asymmetry": 0.4, "isotope": "61Ni", "quadrupole_coupling_size_MHz": 3.46, "highest_NQR_line_MHz": 1.78}, "Zn1": {"Vzz_1e21_V_per_m2": 0.87, "asymmetry": 0.61, "Vzz_axis": "along c", "isotope": "67Zn", "quadrupole_coupling_size_MHz": 2.57, "highest_NQR_line_MHz": 0.726}, "Zn2": {"Vzz_1e21_V_per_m2": 0.15, "asymmetry": 0.22, "Vzz_axis": "along a", "isotope": "67Zn", "quadrupole_coupling_size_MHz": 0.45, "highest_NQR_line_MHz": 0.134}, "Zn3": {"Vzz_1e21_V_per_m2": -0.2, "asymmetry": 0.98, "isotope": "67Zn", "quadrupole_coupling_size_MHz": 0.598, "highest_NQR_line_MHz": 0.159}}}, "structure": {"cell": {"a": 4.996, "b": 14.963, "c": 7.063}, "sites": [["Y", "4k", 0, 0, 0.2416], ["Y", "8n", 0, 0.3376, 0.2456], ["Ni", "2b", 0.5, 0, 0], ["Zn", "2c", 0.5, 0, 0.5], ["Zn", "4i", 0, 0.1722, 0], ["Zn", "4j", 0, 0.169, 0.5]], "relaxed_in": "r²SCAN", "starting_structure": "a calculated one from the Alexandria database"}, "ground_state": {"method": "r²SCAN", "program": "our DFT code", "energy_above_hull_meV_per_atom": 12, "magnetic_order": "none"}, "notes_on_the_results": {"notes": ["At Zn2, a coarser mesh of k-points changes the gradient by 20%.", "At Zn3, a coarser mesh of k-points changes the gradient by 7%.", "At Y1, Y2 and Ni, a coarser mesh of k-points may change the gradient by up to a quarter, or by 0.04 × 10²¹ V/m² where it is small.", "Where the asymmetry is near 1, Vzz's sign and axis say little."]}, "run_times": {"this_property": ["Our DFT code, r²SCAN single point with electric field gradients (12 atoms, 756 k-points): 16 s on 16 vCPUs (AMD EPYC).", "Our DFT code, r²SCAN single point with electric field gradients (12 atoms, 320 k-points): 44 s on 4 vCPUs (AMD EPYC).", "Together these used 7.2 vCPU-minutes."]}}